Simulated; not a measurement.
{"formula": "ScZrZn6", "space_group": "Amm2", "property": "Bader charges", "method": {"name": "r²SCAN, with Bader's analysis of the density", "program": "our DFT code", "known_error": "In our tests on over 100 crystals, our DFT code's and VASP's mean charges of an element differed by 0.01 e in the median, and by about 0.3 e at most, in perchlorates, where our DFT code's match a calculation with all the electrons."}, "notes": ["A Bader charge is not an oxidation state: in a salt it's usually smaller, and in an alloy it also counts how the atoms share the space.", "Our own script averages the atoms' charges, and gives any maximum of the density on a bond between two like atoms of a non-metal or metalloid to those atoms.", "Electrons between the atoms, as in an electride, count as an atom's unless the density has a maximum there."], "caution": "The crystal's structure or ground state is in some doubt; see the notes after the results.", "values": {"mean_charges_e": {"Sc": 1.48, "Zr": 1.36, "Zn": -0.47}, "mean_basin_volumes_Å3": {"Sc": 11.4, "Zr": 15.2, "Zn": 16.9}}, "structure": {"cell": {"a": 4.337, "b": 5.834, "c": 10.134}, "sites": [["Sc", "2a", 0, 0, 0], ["Zr", "2b", 0.5, 0, 0.3356], ["Zn", "2a", 0, 0, 0.5122], ["Zn", "2b", 0.5, 0, 0.8255], ["Zn", "4d", 0, 0.2363, 0.7456], ["Zn", "4e", 0.5, 0.2389, 0.5891]], "relaxed_in": "r²SCAN", "starting_structure": "a calculated one from the Open Quantum Materials Database"}, "ground_state": {"method": "r²SCAN", "program": "our DFT code", "energy_above_hull_meV_per_atom": 15, "magnetic_order": "none"}, "notes_on_the_results": {"notes": ["The remaining notes are on the crystal's structure and ground state.", "The crystal's relaxation moved far from the starting structure.", "The crystal's structure is within 0.1 Å of space group P-6m2."]}, "run_times": {"this_property": ["Our DFT code, r²SCAN single point with Bader charges (8 atoms, 720 k-points): 38 s on 4 vCPUs (AMD EPYC)."]}}